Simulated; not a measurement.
{"formula": "TbCoH4", "space_group": "Cmcm", "property": "relaxed structure and formation energy", "method": {"name": "r²SCAN", "program": "our DFT code", "known_error": "On compounds of trivalent lanthanides with 4f in the core in our tests, it missed measured volumes by 1.5% and five formation enthalpies by 0.1 eV per atom on average. Its competing phases and elements may have used any of our builds. Put on one zero, their energies agreed within 0.13 meV per atom in nine of ten, but about one magnetic run in fifty ended in another state."}, "notes": ["A learned potential took the relaxation's first steps, and DFT finished it. No distortion of lower symmetry was looked for, except any that an order of spins or orbitals brings, so the crystal may be unstable against one.", "The hull is built from a list of measured and predicted phases of these elements, in the same method. Most of those were relaxed by a learned potential and then loosely by DFT, which in a few left the potential's cell as it was.", "The formation energy leaves out zero-point energy, which matters with so much hydrogen.", "A label such as H1 counts that element's sites, in the structure's order.", "Our list of phases has no other structure of this formula, so none was compared.", "Tb is calculated as trivalent, with its 4f electrons held in the core, so their moment and levels are left out. Its PAW file is pslibrary's, regenerated with an added f projector that was set by agreement with VASP.", "Holding 4f in the core leaves false steps in formation energy from one lanthanide to the next. The energy above the hull mostly cancels these steps. A frozen 4f shell overstates the lanthanides' contraction.", "Its gap is called direct or indirect in the zone of the magnetic cell, which is twice as large as the crystal's primitive cell and folds its bands.", "r²SCAN can choose the wrong magnetic order, or give one to a crystal that really has none."], "caution": "Some of these results are doubtful; see the notes after them.", "values": {"formation_energy_eV_per_atom": -0.544, "energy_above_hull_meV_per_atom": 0, "band_gap_eV": 0.06, "gap_is_direct": false, "least_direct_gap_eV": 0.23, "density_g_per_cm3": 7.44, "volume_Å3_per_atom": 8.25, "magnetic_order_without_4f_moments": "antiferromagnetic", "kind_of_order_is_decided_in_this_method": true, "net_moment_without_4f_moments_μB_per_formula_unit": 0.0, "dimensions_of_bonding": 3, "is_polar": false, "nearest_neighbours_Å": {"Co–H": 1.63, "Tb–H": 2.27}, "neighbours": {"Tb": "13 H at 2.27 to 2.65 Å, 7 Co (4 at 3.01, 1 at 3.13 and 2 at 3.22 Å) and 2 Tb at 3.59 Å", "Co": "6 H (4 at 1.63 and 2 at 1.80 Å) and 7 Tb (4 at 3.01, 1 at 3.13 and 2 at 3.22 Å) [CoH₆ octahedron, uneven bonds, angles 87 to 93°]", "H1": "2 Co at 1.63 Å (180° apart) and 4 Tb at 2.65 Å", "H2": "2 Co at 1.80 Å (176° apart) and 3 Tb (2 at 2.42 and 1 at 2.61 Å)", "H3": "1 Co at 1.63 Å and 3 Tb (2 at 2.27 and 1 at 2.33 Å)"}, "shortest_distances_of_other_pairs_Å": {"Co–Co": 3.27}, "lowest_mixture_of_other_formulas": [{"formula": "TbCoH5", "space_group": "Cmcm", "share_of_atoms": 0.583, "formation_energy_eV_per_atom": -0.474, "structure_is_by_analogy": true}, {"formula": "TbH3", "space_group": "P-3c1", "share_of_atoms": 0.333, "formation_energy_eV_per_atom": -0.722, "structure_is_from": "the Materials Project"}, {"formula": "Co", "share_of_atoms": 0.083}], "energy_above_that_mixture_meV_per_atom": -27}, "structure": {"cell": {"a": 3.594, "b": 11.6, "c": 4.752}, "sites": [["Tb", "4c", 0, 0.3666, 0.25], ["Co", "4c", 0, 0.0965, 0.25], ["H", "4a", 0, 0, 0], ["H", "4c", 0, 0.5917, 0.25], ["H", "8f", 0, 0.1934, 0.0012]], "relaxed_in": "r²SCAN", "before_relaxation": {"source": "a calculated one from the Alexandria database", "space_group": "Cmcm", "cell": {"a": 3.606, "b": 11.49, "c": 4.702}, "sites": [["Tb", "4c", 0, 0.3681, 0.25], ["Co", "4c", 0, 0.0974, 0.25], ["H", "4a", 0, 0, 0], ["H", "4c", 0, 0.5911, 0.25], ["H", "8f", 0, 0.193, 0.0029]]}}, "notes_on_the_results": {"notes": ["Through its 13 H, Tb shares faces with 4 Tb and 6 Co, edges with 4 Tb and 1 Co, and corners with 6 Tb. Through its 6 H, Co shares faces with 6 Tb, an edge with 1 Tb, and corners with 4 Co (Co–H–Co 176 to 180°).", "The formation energy is relative to hcp Tb (taken without spin, though weak 5d moments would lower that metal by about 20 meV per atom in r²SCAN with 4f frozen), ferromagnetic fcc Co (lower in r²SCAN than its usual form) and H₂ molecules.", "The relaxed crystal is itself among the listed phases, one from Alexandria.", "Calculated moments can open a gap as narrow as this crystal's in one that is really a metal, as r²SCAN's do in TaSe₂, though a real gap may also be wider."]}, "run_times": {"relaxation_and_ground_state": ["The learned potential PET-OMat, first guess at the structure, which DFT may not use (12 atoms): 9 s on 4 vCPUs (AMD EPYC).", "Our DFT code, r²SCAN single point, 2 runs (12 atoms): 14 s (480 k-points, light settings) and 15 s (120 k-points, spin-polarised) on 4 vCPUs (Intel Xeon).", "Our DFT code, r²SCAN single point, 14 runs (spin-polarised): from 10 s (12 atoms, 480 k-points, light settings) to 37 s (24 atoms, 504 k-points) on 16 vCPUs, summing to 4.0 min.", "Our DFT code, r²SCAN relaxation, 4 runs (spin-polarised): from 12 s (12 atoms, 384 k-points, 9 steps) to 31 s (24 atoms, 200 k-points, 7 steps) on 16 vCPUs, summing to 95 s.", "Our DFT code, r²SCAN single point with band energies, 3 runs (24 atoms, 504 k-points, spin-polarised): from 34 s (bands at 10 k-points) to 59 s (bands at 335 k-points) on 16 vCPUs (Intel Xeon), summing to 2.1 min.", "Together these used 2.1 vCPU-hours."]}}